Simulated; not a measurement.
{"formula": "TiTa2Mo", "space_group": "P4/mmm", "property": "electric field gradients and quadrupole couplings", "method": {"name": "r²SCAN", "program": "dft", "known_error": "In our tests on 74 crystals, none a known magnet or with a U, 83 quadrupole couplings lay typically 10% from the measured ones, but small ones can be far off, and in four salts with nearly degenerate d orbitals Fe's Mössbauer splittings were mostly 1.6 to 3 times too large."}, "notes": ["The gradients are for atoms at rest. Vzz is the tensor's principal value of largest size. A coupling is the size of eQVzz/h, for the isotope's tabulated quadrupole moment Q (Stone, IAEA, INDC(NDS)-0833, 2021).", "Spin–orbit coupling is left out, which can move the gradients at and beside Ta. In our tests it moved some heavy elements' by next to nothing, and Bi's in Bi₂Se₃ by over half.", "The gradients are those of the magnetic state, whose order, uneven filling of the orbitals or slight distortion can give a site a gradient or an asymmetry that the structure's symmetry forbids. Where it makes a site's atoms differ, the largest is given. An NQR line leaves out the hyperfine field of that order, which would split it."], "caution": "Some of these results are doubtful; see the notes after them.", "structure": {"cell": {"a": 3.228, "c": 6.581}, "sites": [["Ti", "1a", 0, 0, 0], ["Ta", "2h", 0.5, 0.5, 0.2635], ["Mo", "1b", 0, 0, 0.5]], "relaxed_in": "r²SCAN", "starting_structure": "a calculated one from the Alexandria database"}, "values": {"sites": {"Ti": {"Vzz_1e21_V_per_m2": 0.6, "asymmetry": 0.0, "Vzz_axis": "along c", "isotope": "49Ti", "quadrupole_coupling_size_MHz": 3.6, "highest_NQR_line_MHz": 0.772}, "Ta": {"Vzz_1e21_V_per_m2": 0.78, "asymmetry": 0.0, "isotope": "181Ta", "quadrupole_coupling_size_MHz": 59.8, "highest_NQR_line_MHz": 12.8}, "Mo": {"Vzz_1e21_V_per_m2": -0.93, "asymmetry": 0.0, "isotope": "95Mo", "quadrupole_coupling_size_MHz": 0.494, "highest_NQR_line_MHz": 0.148}}}, "ground_state": {"method": "r²SCAN", "program": "dft", "energy_above_hull_meV_per_atom": 63, "magnetic_order": "antiferromagnetic"}, "notes_on_the_results": {"notes": ["At Ti, a coarser mesh of k-points changes the gradient by 7%.", "At Ta and Mo, a coarser mesh of k-points may change the gradient by up to a quarter, or by 0.04 × 10²¹ V/m² where it is small.", "The remaining notes are on the crystal's structure and ground state.", "DFT often gives a metal weak moments that the real one lacks, so this one's may not be real."]}, "run_times": {"this_property": ["r²SCAN single point with electric field gradients, 2 runs (8 atoms, spin-polarised): 27 s (1,600 k-points) and 51 s (3,087 k-points) on 16 vCPUs."]}}